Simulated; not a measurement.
{"formula": "AgCrTiS4", "space_group": "P2", "property": "altermagnetism and spin splitting", "method": {"name": "r²SCAN", "program": "dft", "known_error": "Its classing of a given order agreed with a second analysis for all 137 antiferromagnets in our tests, so it is as sure as the calculated order and structure."}, "notes": ["In the calculated order, spins are parallel out to 3.48 Å, and opposed in all of the Cr1–Cr2 pairs at 5.97 Å and in none of the Cr1–Cr1 pairs at 5.99 Å. An element's sites are numbered as they come in the structure. The real crystal's pattern can be another.", "The remaining notes are on the crystal's structure and ground state.", "r²SCAN can choose the wrong magnetic order, or give one to a crystal that really has none."], "caution": "The crystal's structure or ground state is in some doubt; see the notes after the results.", "structure": {"cell": {"a": 5.994, "b": 6.936, "c": 6.457, "beta": 93.1}, "sites": [["Ag", "1a", 0, 0, 0], ["Ag", "1a", 0, 0.4867, 0], ["Cr", "1b", 0, 0.4827, 0.5], ["Cr", "1d", 0.5, 0.2267, 0.5], ["Ti", "1b", 0, 0.9888, 0.5], ["Ti", "1d", 0.5, 0.7178, 0.5], ["S", "2e", 0.1786, 0.7289, 0.7163], ["S", "2e", 0.1825, 0.2332, 0.7127], ["S", "2e", 0.321, 0.4753, 0.2893], ["S", "2e", 0.3246, 0.9783, 0.2885]], "relaxed_in": "r²SCAN", "starting_structure": "a calculated one from the Alexandria database"}, "values": {"is_altermagnet": false, "largest_spin_moment_within_a_sphere_μB": 2.7}, "ground_state": {"method": "r²SCAN", "program": "dft", "energy_above_hull_meV_per_atom": 17, "magnetic_order": "antiferromagnetic"}, "notes_on_the_results": {"notes": ["It isn't an altermagnet, since a translation takes one spin's atoms to the other's, which makes the two spins' bands the same at every k-point. None of the orders that were searched is one.", "The remaining notes are on the crystal's structure and ground state.", "Another structure of this formula, one from the Materials Project in space group I2_12_12_1, lies 13 meV per atom below the crystal.", "Without a U, the gap in r²SCAN of a compound with moments on an open d shell can be several times too narrow."]}}